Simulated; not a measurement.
{"formula": "CrRuIr4", "space_group": "C2/m", "property": "altermagnetism and spin splitting", "method": {"name": "r²SCAN", "program": "dft", "known_error": "Its classing of a given order agreed with a second analysis for all 137 antiferromagnets in our tests, so it is as sure as the calculated order and structure."}, "notes": ["The values leave out spin–orbit coupling.", "The remaining notes are on the crystal's structure and ground state.", "r²SCAN puts the magnetic metals Cr, Fe and Co too low in energy beside many of their compounds, so one that has been made can seem unstable, most of all where that element is among its competing phases.", "r²SCAN can give a metal moments that are too large, or that the real one lacks, and can choose the wrong order."], "caution": "The crystal's structure or ground state is in some doubt; see the notes after the results.", "structure": {"cell": {"a": 4.672, "b": 8.099, "c": 4.669, "beta": 109.7}, "sites": [["Cr", "2a", 0, 0, 0], ["Ru", "2d", 0, 0.5, 0.5], ["Ir", "4g", 0, 0.3354, 0], ["Ir", "4h", 0, 0.1653, 0.5]], "relaxed_in": "r²SCAN", "starting_structure": "a calculated one from the Alexandria database"}, "values": {"is_altermagnet": false, "largest_spin_moment_within_a_sphere_μB": 2.39}, "ground_state": {"method": "r²SCAN", "program": "dft", "energy_above_hull_meV_per_atom": 79, "magnetic_order": "antiferromagnetic"}, "notes_on_the_results": {"notes": ["In the calculated order, spins are opposed in 3/4 of the Cr–Cr pairs at 4.67 Å and in none at 5.38 Å. The real crystal's pattern can be another.", "It isn't an altermagnet, since a translation takes one spin's atoms to the other's, which makes the two spins' bands the same at every k-point. None of the orders that were searched is one.", "The remaining notes are on the crystal's structure and ground state.", "In its magnetic order, a distortion shifts atoms by up to 0.01 Å, which is averaged out in the structure that is given."]}}